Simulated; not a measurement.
{"formula": "Ta5Se8", "space_group": "C2/m", "property": "band gap", "method": {"name": "HSE06, without phonons or spin–orbit coupling", "program": "dft", "known_error": "In our tests HSE06 left no gap in two magnets that are measured to have one of about 1 eV or more."}, "notes": ["The calculation keeps the crystal's symmetry, so it could miss a gap that needs orbitals or charges to order, or atoms to pair.", "Spin–orbit coupling, which is left out, can open a gap in a partly filled 4d or 5d shell.", "An atomic sphere holds only a third to three quarters of a 4d or 5d ion's spin.", "The remaining notes are on the crystal's structure and ground state.", "The magnetic orders were compared without spin–orbit coupling, which is strong on Ta, and can change which is lowest.", "r²SCAN can give a metal moments that are too large, or that the real one lacks, and can choose the wrong order."], "values": {"band_gap_eV": 0.0, "sizes_of_the_largest_moments_within_atomic_spheres_μB": {"Ta": 0.6}}, "structure": {"cell": {"a": 12.376, "b": 7.289, "c": 8.609, "beta": 134.56}, "sites": [["Ta", "2a", 0, 0, 0], ["Ta", "4h", 0, 0.3072, 0.5], ["Ta", "4i", 0.2866, 0, 0.0652], ["Se", "4i", 0.0112, 0, 0.3175], ["Se", "4i", 0.427, 0, 0.6617], ["Se", "8j", 0.2061, 0.2571, 0.1721]], "relaxed_in": "r²SCAN", "starting_structure": "a guess, made by putting other elements into another crystal's structure, and relaxing or resizing it with learned potentials"}, "ground_state": {"method": "r²SCAN", "program": "dft", "energy_above_hull_meV_per_atom": 31, "band_gap_eV": 0.0, "band_gap_with_spin_orbit_eV": 0.0, "magnetic_order": "antiferromagnetic"}, "notes_on_the_results": {"notes": ["The valence and conduction bands overlap, by at least 0.31 eV."]}, "run_times": {"this_property": ["HSE06 single point with band energies (26 atoms, 30 k-points, bands at 11 k-points, spin-polarised): 31 min on 32 vCPUs (AMD EPYC).", "PBEsol+U single point (26 atoms, 4 k-points, spin-polarised): 1.9 min on 4 vCPUs (AMD EPYC).", "PBEsol+U search for the lowest filling of the orbitals (26 atoms, 4 k-points, spin-polarised, light settings): 17 min on 4 vCPUs (AMD EPYC).", "PBEsol+U single point, 6 runs (26 atoms, 4 k-points, spin-polarised): 22 to 39 s each on 4 vCPUs (AMD EPYC), summing to 3.2 min.", "HSE06 single point with band energies, with its SCF unconverged, 2 runs (26 atoms, 30 k-points, bands at 11 k-points, spin-polarised): 9.4 to 14 min each on 32 vCPUs (AMD EPYC).", "Together these used 30 vCPU-hours."]}}